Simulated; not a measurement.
{"formula": "CaLa6Mg2", "space_group": "C2/m", "property": "magnetic ground state among collinear orders", "method": {"name": "r²SCAN", "program": "dft", "known_error": "On metals with no moment on V to Ni or in an f shell in our tests, it told rightly whether a magnet has a net moment or is an antiferromagnet in 4 of 7, gave moments to 7 of 18 that have no magnetic order, and made weak magnets' moments several times too large. Its competing phases and elements may have used any of our builds. Put on one zero, their energies agreed within 0.13 meV per atom in nine of ten, but about one magnetic run in fifty ended in another state."}, "notes": ["The moments are spins alone, and a site's is that within a sphere whose radius is about 0.4 of its atom's shortest bond.", "A label such as La1 counts that element's sites, in the structure's order.", "The polarisation is averaged over about 0.1 eV."], "caution": "Some of these results are doubtful; see the notes after them.", "structure": {"cell": {"a": 13.523, "b": 3.943, "c": 12.689, "beta": 108.97}, "sites": [["Ca", "2a", 0, 0, 0], ["La", "4i", 0.0191, 0, 0.3392], ["La", "4i", 0.3097, 0, 0.4114], ["La", "4i", 0.3136, 0, 0.1256], ["Mg", "4i", 0.3555, 0, 0.7955]], "relaxed_in": "r²SCAN", "starting_structure": "a calculated one from the Alexandria database"}, "values": {"magnetic_order": "ferrimagnetic", "kind_of_order_is_decided_in_this_method": true, "net_moment_μB_per_formula_unit": 0.36, "magnetisation_T": 0.013, "site_moments_μB": {"La1": -0.1, "La2": 0.1, "La3": 0.07}, "spin_polarisation_at_fermi_level_percent": 4, "list_of_orders": [{"order": "weak moments", "energy_meV_per_magnetic_atom": -5.8}, {"order": "no moments", "energy_meV_per_magnetic_atom": 0}]}, "ground_state": {"method": "r²SCAN", "program": "dft", "energy_above_hull_meV_per_atom": 22}, "notes_on_the_results": {"notes": ["By their coarse meshes of k-points, the list's energies can be several meV off.", "Spins are parallel out to 3.67 Å, and opposed in all of the La1–La2 pairs at 3.73 Å and in all of the La1–La3 pairs at 3.75 Å. DFT often gives a metal weak moments that the real one lacks, so this one's may not be real.", "This is the lowest state found from seven collinear starts. The list's distances and energies, per La, are from rougher runs with fewer k-points, on the structure relaxed from parallel spins. With the two compared states relaxed and with the full k-points, the best other state whose large spins aren't parallel, which has no moments, lies 8.0 meV per La higher."]}}